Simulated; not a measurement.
{"formula": "Zr3Ir2In3", "space_group": "P-62m", "property": "Bader charges", "method": {"name": "r²SCAN, with Bader's analysis of the density", "program": "our DFT code", "known_error": "In our tests on over 100 crystals, our DFT code's and VASP's mean charges of an element differed by 0.01 e in the median, and by about 0.3 e at most, in perchlorates, where our DFT code's match a calculation with all the electrons."}, "notes": ["A Bader charge is not an oxidation state: in a salt it's usually smaller, and in an alloy it also counts how the atoms share the space.", "Our own script averages the atoms' charges, and gives any maximum of the density on a bond between two like atoms of a non-metal or metalloid to those atoms.", "Electrons between the atoms, as in an electride, count as an atom's unless the density has a maximum there.", "The values leave out spin–orbit coupling."], "structure": {"cell": {"a": 7.512, "c": 3.301}, "sites": [["Zr", "3f", 0.4227, 0, 0], ["Ir", "2d", "1/3", "2/3", 0.5], ["In", "3g", 0.7686, 0, 0.5]], "relaxed_in": "r²SCAN", "starting_structure": "a calculated one from the Open Quantum Materials Database"}, "values": {"mean_charges_e": {"Zr": 1.6, "Ir": -1.9, "In": -0.33}, "mean_basin_volumes_Å3": {"Zr": 14.2, "Ir": 24.4, "In": 23.3}}, "ground_state": {"method": "r²SCAN", "program": "our DFT code", "energy_above_hull_meV_per_atom": 0, "magnetic_order": "none"}, "run_times": {"this_property": ["Our DFT code, r²SCAN single point with Bader charges (8 atoms, 735 k-points): 32 s on 4 vCPUs (AMD EPYC)."]}}